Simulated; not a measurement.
{"step": "Al(acac)(CH3)2* → Al(acac)(CH3)* + CH3*", "abbreviations": {"acac": "acetylacetonate, C5H7O2"}, "face": "θ-CuAl₂(001)", "about": "Part of a network of reactions for the thermal atomic layer deposition of CuAl2 on itself. The slab was cut from the crystal at rev-vdW-DF2's lattice (a = 6.044, c = 4.870 Å), and is 7.1 Å thick, with its lowest 55% of atoms held and Al outermost. In rev-vdW-DF2 it had the lowest surface energy of 29 endings of 9 low-index faces that aren't polar, each in its smallest cell, at chemical potentials midway between those of the film's equilibria with its two neighbouring solids. In rev-vdW-DF2's tests of this slab with Cl, CO and an adatom, a finer k-mesh than the energies' moved an energy of adsorption by up to 0.07 eV (5.8%), a wider cell (where the site was the same) by 0.02 eV (1.8%), and more held layers by 0.10 eV (8.0%), where the percentages are of those energies' mean size. The film is taken to be this form of the crystal, though it may grow in another, or be amorphous.", "method": "Plane-wave PAW DFT in our DFT code. rev-vdW-DF2 made the structures and vibrations, from starts that learned potentials proposed, and r²SCAN+rVV10, optB88-vdW and RPBE are single points on those structures. optB88-vdW is close kin to rev-vdW-DF2, so their agreement shows little, and RPBE has no dispersion, so it binds large fragments too weakly. A star marks what is adsorbed. Each fragment is alone in its cell on a clean face, where a film that grows is crowded and rough. Energies are electronic, with no zero-point energy unless they say so. The slab is Al80Cu30, with its lowest 60 atoms held, in a cell of 1.83 nm² by 25 Å, with a dipole correction. Its k-mesh is 2×2 shifted for structures and 3×3 for energies, which are extrapolated from a Gaussian smearing of 0.2 eV. Each energy had a search for lower electronic states. rev-vdW-DF2's also tested for a magnet, and the other methods have spin only where it found one. Wavenumbers are with the slab held still, so by the reduced mass the stretch of a bond to one of its atoms is too low, by up to about half where that atom is much the lighter. Reactants and products are each at their lowest found, and apart, from runs that aren't among those timed here. Free molecules and solids were relaxed in rev-vdW-DF2 too, in cells and meshes of their own, and each method has one cutoff for them and the slab. Atoms count as bonded within 1.22 times the sum of their covalent radii plus 0.1 Å, and hollows of different stacking aren't told apart.", "search": "The learned potential PET-MAD began 18 scans and 40 guesses with the bonds half made, and refined the lowest, which it also tried at 24 other places. Another learned potential climbed from 32 copies of the lowest tops. DFT tried 2 of the lowest paths, and a lower one may exist. Moves between sites and conformers are taken to be faster than the step. One calculator jumped between all these structures, which is the likely cause of any warning on its trajectory's energy.", "known_errors": ["Against 15 barriers of small molecules on Ru, Rh, Ir and NiAl, derived from measurements (three are those of functionals that match molecular beams, one of them RPBE), the mean absolute error was 0.41 eV (46% of the mean size) in rev-vdW-DF2, 0.50 (55%) in r²SCAN+rVV10, 0.35 (39%) in optB88-vdW and 0.16 (18%) in RPBE. On average rev-vdW-DF2 put the 7 from the gas 0.56 eV (77%) too low, the 5 splittings on the surface 0.29 eV (31%) too low and the 3 recombinations 0.28 eV (22%) too high. In rev-vdW-DF2, 29 differences between them of over 0.2 eV (0.87 on average) were 58% off, and 86% had the right sign. So rev-vdW-DF2 missed our pass mark (0.2 eV and 25%, with differences under 50% off and 85% right in sign). RPBE met it. Trends between faces are barely tested. No measured case had a halogen, a precursor or a large ligand, or was on Mo or a silicide.", "In all 26 whole reactions that were checked against tabulated enthalpies (of metal halides, carbonyls and RuO₄), all four methods put the way from the gaseous precursor to the film too far uphill, by a mean 1.6 to 1.9 eV a molecule (47% to 57% of the mean size). Their spread doesn't show this error, and how it's shared among the steps is unknown.", "A random 162 steps were searched again on PET-MAD alone, about three times as hard and from another seed. In rev-vdW-DF2 its top was over 0.1 eV lower (about 14% of a typical barrier) in 24, and that much higher in 11. Only 10 of the lower ones were converged saddles that lead to the products, and those were at most 0.5 eV lower.", "As a test of the program alone, VASP made r²SCAN+rVV10 single points on the same structures for 1099 steps of smaller fragments without spin. Its barriers differed from our DFT code's by a mean 0.004 eV (0.6% of their mean size), and by at most 0.03."], "outcome": "The top is a saddle that was converged on DFT's forces, with a negative curvature along its mode. DFT relaxations from its two sides gave the structures before and after it. Those could stop at 0.05 eV/Å, so either may be a shelf and no true minimum.", "top_above_the_reactants_eV": {"r²SCAN+rVV10": 0.26, "optB88-vdW": 0.52, "RPBE": 0.63}, "top_above_the_free_molecule_eV": {"r²SCAN+rVV10": -1.73, "optB88-vdW": -1.62, "RPBE": 0.39, "signs": "differ, but only by RPBE's"}, "reaction_energy_eV": {"rev-vdW-DF2": -0.14, "r²SCAN+rVV10": -0.19, "optB88-vdW": -0.14, "RPBE": -0.32, "range": "0.18 eV, 91% of their mean size (0.05 eV without RPBE)", "signs": "agree"}, "rates": {"about": "By transition-state theory, at kT/h over the highest in free energy of the top and the two sides, with no tunnelling, diffusion or count of equivalent paths. Where two fragments meet, a constant is per site, and is to be multiplied by both coverages. The adsorbate's atoms vibrate harmonically on a rigid slab, with imaginary modes and those under 50 cm⁻¹ raised to that, which understates the entropy of what is loosely bound.", "°C": [200, 300, 400], "forward": {"rev-vdW-DF2_zero_point_change_to_the_top_eV": -0.01, "rev-vdW-DF2_prefactor_over_the_top_at_300_°C_per_s": "1.9e+12", "log10_rate_constant_per_s": {"rev-vdW-DF2": [7.5, 8.3, 8.9], "r²SCAN+rVV10": [9.6, 10.1, 10.4], "optB88-vdW": [6.8, 7.8, 8.5], "RPBE": [5.6, 6.8, 7.6], "range": [4.0, 3.3, 2.8], "range_without_RPBE": [2.8, 2.3, 1.9]}}, "backward": {"rev-vdW-DF2_zero_point_change_to_the_top_eV": 0.0, "rev-vdW-DF2_prefactor_over_the_top_at_300_°C_per_s": "3.5e+11", "log10_rate_constant_per_s": {"rev-vdW-DF2": [5.1, 6.2, 7.0], "r²SCAN+rVV10": [6.7, 7.6, 8.1], "optB88-vdW": [4.5, 5.7, 6.6], "RPBE": [1.3, 3.1, 4.3], "range": [5.4, 4.5, 3.8], "range_without_RPBE": [2.2, 1.9, 1.5]}}, "from_the_gas": {"about": "Of an ideal gas that is trapped at every collision, and then either leaves or takes this step, on 15 sites a nm².", "collisions_per_site_and_s_at_10_Pa": [6500.0, 5900.0, 5400.0], "log10_chance_per_collision": {"rev-vdW-DF2": [0.0, 0.0, 0.0], "r²SCAN+rVV10": [0.0, 0.0, 0.0], "optB88-vdW": [0.0, 0.0, 0.0], "RPBE": [-12.6, -11.8, -11.2], "range": [12.6, 11.8, 11.2], "range_without_RPBE": [0.0, 0.0, 0.0]}}}, "in_rev-vdW-DF2": {"apart": {"Al(acac)(CH3)2*": "C to 1 Al; O to 1 Al (×2)", "Al(acac)(CH3)*": "Al to 3 Al; C to 1 Al; O to 1 Al (×2)", "CH3*": "C to 1 Al"}, "along_the_path": {"before": {"eV_against_the_top_on_the_structures_mesh": -0.14, "parting_Al1–C6_Å": 2.1, "bonded": "Al to 3 Al and 1 Cu; C to 1 Al (×2); O to 1 Al; O to 2 Al"}, "top": {"eV_against_the_top_on_the_structures_mesh": 0.0, "parting_Al1–C6_Å": 2.72, "bonded": "Al to 4 Al and 1 Cu; C to 1 Al (×2); O to 1 Al; O to 2 Al"}, "after": {"eV_against_the_top_on_the_structures_mesh": -0.04, "parting_Al1–C6_Å": 3.29, "bonded": "Al to 3 Al and 1 Cu; C to 1 Al (×2); O to 1 Al; O to 2 Al"}}, "at_the_top": {"bonds_to_the_slab_Å": {"Al1–Cu(s)": [2.49], "Al1–Al(s)": [2.79, 2.87, 2.9, 2.92], "C6–Al(s)": [2.06], "O15–Al(s)": [1.9], "C18–Al(s)": [2.1], "O23–Al(s)": [1.82, 1.92]}, "own_bonds_Å": {"Al1–C2": 1.97, "Al1–O15": 1.85, "C14–O15": 1.4, "C14–C16": 1.34, "C16–C18": 1.48, "C18–C19": 1.52, "C18–O23": 1.51}, "bader_charge_e": -2.19, "bader_charges_e": {"Al1": 1.85, "C2": -0.7, "C6": -0.76, "C10": 0.04, "C14": 0.42, "O15": -1.48, "C16": -0.04, "C18": -0.17, "C19": 0.02, "O23": -1.43}, "work_function_eV": {"clean": 4.06, "with_it": 3.79}, "d_band_centre_of_the_bonded_atoms_when_clean_eV": -3.81, "largest_move_of_a_slab_atom_Å": 0.41, "wavenumbers_cm-1": "102i 73 88 102 121 142 147 166 175 178 193 200 205 225 231 246 263 290 311 374 416 467 482 490 531 554 596 623 648 655 659 684 716 802 899 923 988 1009 1020 1055 1139 1161 1167 1169 1278 1342 1362 1382 1391 1397 1407 1414 1419 1427 1434 1650 2900 2904 2916 2926 2965 2974 2974 2999 3005 3011 3021 3035 3073", "structure_Å": "Al1 0.00 0.00 1.65; C2 0.82 0.60 3.34; H3 1.79 0.11 3.49; H4 0.17 0.37 4.19; H5 0.99 1.69 3.34; C6 -2.28 1.27 2.42; H7 -2.23 0.29 2.91; H8 -3.33 1.58 2.53; H9 -1.68 2.00 3.00; C10 -0.20 -2.88 3.77; H11 0.16 -2.01 4.35; H12 -0.55 -3.65 4.48; H13 0.66 -3.28 3.21; C14 -1.30 -2.50 2.84; O15 -0.91 -1.60 1.84; C16 -2.55 -2.99 2.83; H17 -2.78 -3.75 3.58; C18 -3.69 -2.64 1.94; C19 -4.94 -2.41 2.77; H20 -5.82 -2.20 2.14; H21 -4.79 -1.56 3.47; H22 -5.16 -3.31 3.36; O23 -3.37 -1.37 1.19; Cu(s) -0.30 0.15 -0.81; Al(s) -2.12 1.58 0.40; Al(s) 1.22 2.05 -0.01; Al(s) -1.78 -1.68 0.16; Al(s) 1.64 -1.48 -0.05; Al(s) -3.91 -3.92 0.29; Al(s) -4.56 -0.68 -0.01"}}, "notes": ["Whatever has over nine atoms other than H is in a wider cell than the rest. Each energy is taken against its own cell's clean slab.", "No barrier was sought between the gas and its adsorbed state."], "run_times": ["a search for a fragment's poses with the learned potential PET-MAD (133 atoms): 960 s on 16 vCPUs (AMD EPYC).", "a search for a step's saddles with the learned potential PET-MAD (133 atoms): 1,436 s on 16 vCPUs (AMD EPYC).", "rev-vdW-DF2 search for a saddle and its ends in our DFT code, with the learned potential PET-MAD choosing the steps (133 atoms): 823 s on 16 vCPUs (AMD EPYC).", "rev-vdW-DF2 relaxation of a slab in our DFT code (110 atoms): 31 s on 16 vCPUs (AMD EPYC).", "rev-vdW-DF2 single point on a slab in our DFT code, with a search for lower electronic states, 3 runs (110 to 133 atoms): 31 to 241 s each on 16 vCPUs (AMD EPYC).", "r²SCAN+rVV10 single point on a slab in our DFT code, with a search for lower electronic states, 2 runs (110 to 133 atoms): 165 to 202 s each on 16 vCPUs (AMD EPYC).", "optB88-vdW single point on a slab in our DFT code, with a search for lower electronic states, 2 runs (110 to 133 atoms): 66 to 81 s each on 16 vCPUs (AMD EPYC).", "RPBE single point on a slab in our DFT code, with a search for lower electronic states, 2 runs (110 to 133 atoms): 41 to 74 s each on 16 vCPUs (AMD EPYC).", "searches for saddles and their ends with a learned potential, and not DFT (133 atoms): 20 s on one shared H100.", "rev-vdW-DF2 force constants of an adsorbate by finite differences in our DFT code, 4 runs (133 atoms): 765 to 911 s each on 16 vCPUs (AMD EPYC)."]}